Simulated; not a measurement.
{"formula": "Zr2Ta3Ir", "space_group": "P6_3/mmc", "property": "surface energy and work function", "of": {"face": "(0 0 0 1)", "terminations": ["Ir, with Zr at 0.51 Å beneath it as cut", "Zr, with 3 Ta at 1.66 Å beneath it as cut"]}, "method": {"name": "r²SCAN on a slab", "program": "dft", "known_error": "In our r²SCAN tests, work functions were 0.2 eV too low on average and up to 0.7 (37 faces of 16 crystals), and five elements' mean surface energies within 21% of measurement; compounds' are untested."}, "notes": ["The surface stress is rough: in our test on one face of a metal, it went from 0.8 to 1.9 N/m with the mesh and the thickness.", "The cut breaks 22.4 Zr–Ta (3.11 Å), 11.2 Ta–Ir (2.70 Å), 11.2 Zr–Ir (3.25 Å) and 11.2 Zr–Zr (3.37 Å) bonds per nm², for the two new faces together.", "The slab's two sides differ, so its energy and stress are their means, and any pair of numbers is in the order of the terminations.", "The slab is bare and stoichiometric. A learned potential (PET-OMat) chose its cut and starting positions, from which r²SCAN relaxed it, with its middle held. A reconstruction may have been missed, and no other thickness was tried.", "The values leave out spin–orbit coupling."], "values": {"mean_surface_energy_J_per_m2": 2.88, "work_function_eV": [3.6, 3.04], "mean_tensile_surface_stress_averaged_over_directions_N_per_m": 2.3, "outer_atoms_move_out_from_slab_middle_A": [{"Ir": -0.22}, {"Zr": -0.23}]}, "structure": {"cell": {"a": 5.564, "c": 8.651}, "sites": [["Zr", "4f", "1/3", "2/3", 0.0587], ["Ta", "6h", 0.8315, 0.663, 0.25], ["Ir", "2a", 0, 0, 0]], "relaxed_in": "r²SCAN", "starting_structure": "a guess, made by putting other elements into another crystal's structure, and relaxing or resizing it with learned potentials", "slab": {"atoms": 24, "thickness_A": 17.3, "surface_cell": {"a": 5.56, "b": 5.56, "gamma": 120.0}}}, "ground_state": {"method": "r²SCAN", "program": "dft", "energy_above_hull_meV_per_atom": 0, "magnetic_order": "none"}, "notes_on_the_results": {"notes": ["Another cut of this face gives 2.79 J/m², as the mean of its two sides.", "Another cut of this face gives 2.89 J/m²."]}, "run_times": {"this_property": ["The learned potential PET-OMat, first guess at the structure, which DFT may not use (12 atoms): 12 s on 4 vCPUs (AMD EPYC).", "The learned potential PET-OMat, screening and relaxations of candidate slabs, 4 runs (at most 112 atoms): from 41 s to 2.6 min (both of those: 1 face) on 16 vCPUs, summing to 6.3 min.", "r²SCAN relaxation in a fixed cell, 7 runs (cell with vacuum): from 34 s (24 atoms, 49 k-points, 6 steps) to 7.3 min (72 atoms, 16 k-points, 8 steps) on 16 vCPUs (Intel Xeon), summing to 20 min.", "r²SCAN single point, 12 runs: from 30 s (12 atoms, 980 k-points) to 3.7 min (36 atoms, 60 k-points, cell with vacuum) on 16 vCPUs (Intel Xeon), summing to 24 min.", "r²SCAN single point (12 atoms, 800 k-points): 31 s on 4 vCPUs (Intel Xeon).", "Together these used 13 vCPU-hours.", "These runs were for 7 cuts of its faces together."]}}